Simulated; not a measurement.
{"material": "amorphous SiO₂/largely crystalline HfO₂ with an oxide layer of 75% Eu and 25% U", "family": "dipole layers between amorphous silica and largely crystalline hafnia", "design": {"dopant": "Eu", "codopant": "U", "share": 25}, "added_cations_1e14_per_cm2": {"Eu": 5.44, "U": 1.81}, "method": "Learned potentials made this structure. NEP89 quenched the two films, and PET-MAD relaxed them, and then, with every mass set to 25 u, melted the middle of the stack at 5000 K, held it at 3200 K for 4.5 ps, cooled it to 1400 K in 9 ps and then to 100 K, and relaxed it. r²SCAN in VASP at 420 eV (PAW, Γ point, dipole correction) then relaxed it for up to 12 steps, towards 0.12 eV/Å. Atoms tagged 0 stayed where the potentials put them, and those tagged 2 moved as one body. A threshold shift is the vacuum step of a blank, which is the same stack with a layer of HfO₂, less this stack's. The learned potential is poor for open 4f shells, so it melted Y in place of Eu, and only the DFT relaxation tells the two apart. There Eu is trivalent, with its 4f electrons held in the core, so their levels are left out of the gap. Our DFT code has no PAW file of Eu, Gd or Yb with 4f in the core, so VASP calculated these cells. The undoped ones are our DFT code's.", "check_against_measurements": "This method missed its check: for six elements, differences between mean shifts were 0.32 V off, where 0.25 was allowed and predicting no change gives 0.44. That supports a large change's direction, and not its size. The other quantities are unchecked. No measured shift was compared for Eu. No measured shift was compared for U.", "limits": "There is no silicon channel, gate metal or fixed charge, and the layer was put at the interface by hand. The potentials have no explicit long-range electrostatics. PET-MAD's energies favour large dipoles more than r²SCAN's do, so it probably exaggerates differences between layers. The slab's free faces can set its gap. The melt's height is fixed by an assumed volume for each oxide, which the added thickness mostly repeats.", "note": "This is one small glass. Its step scatters from glass to glass by 0.6 to 1.2 V, depending on the layer, so only the mean of many is a prediction. A state's shares are of its weight inside VASP's PAW spheres, and another division would give other shares.", "zero_of_the_shifts": "The blank only adds HfO₂ to HfO₂, which should shift nothing, yet its vacuum step lies 0.26 ± 0.05 V from that of the stack with no layer, for an unknown cause. So the zero of these shifts is unsure by about that much, and those from the blank were mostly more negative than the measured ones.", "threshold_shift_of_all_cells_V": {"mean": -0.337, "standard_error": 0.071, "cells": 123, "mean_from_the_stack_with_no_layer": -0.099}, "r2SCAN": {"vacuum_step_hafnia_less_silica_eV": -1.21, "slab_gap_eV": 1.866, "highest_filled_state_shares": {"O": 0.91, "Si": 0.0, "Hf": 0.04, "Eu": 0.04, "U": 0.01}, "lowest_empty_state_shares": {"O": 0.03, "Si": 0.0, "Hf": 0.0, "Eu": 0.0, "U": 0.97}, "threshold_shift_V": -0.409, "largest_force_left_eV_per_angstrom": 0.091, "dopants": {"Eu": {"effective_coordination_number": 5.53, "oxygen_bond_angstrom": 2.291, "share_of_its_oxygens_on_Si": 0.16, "share_of_its_oxygens_on_Hf": 0.77}, "U": {"effective_coordination_number": 5.44, "oxygen_bond_angstrom": 2.078, "share_of_its_oxygens_on_Si": 0.17, "share_of_its_oxygens_on_Hf": 0.75}}, "Si_O_Si_bridges": 45, "oxygens_on_one_Si": 6, "O_O_bonds": 0}, "structure_from_the_learned_potentials": {"cell_angstrom": [10.5, 10.5, 30.0], "elements": "O O O O O O Si Si O Si Si O Si Si O O O Si O O O O O Si O Si O O O O O O Si O O Si Si Si O Si O O O O Si O O O Si O O Si Si Si O Si O O O Si O Si O O O Si O O O Si O O O Hf O Hf O O Hf O O O O O Hf Hf O O O O O O Hf O Hf O O O O Hf O O O O O O Hf Hf Hf Hf O O Hf O O O Hf Hf O O O Hf O O O Hf Hf Hf O Hf O O O Hf Hf O O Hf O O O O O Hf O O O O O O Eu O Eu O O O O U Eu O O Eu Eu O Eu O U", "tags": "01001011010111000000111110000110010111011001010100001110001000111111111121122112221212221211211211112221111212112222212221212222212112111211211111111111111111111111111", "positions_angstrom": [[6.141, 8.973, 7.52], [10.261, 3.884, 12.68], [9.391, 1.949, 9.28], [10.166, 5.298, 6.474], [0.894, 7.753, 10.106], [6.963, 2.756, 8.633], [8.365, 3.208, 9.387], [9.323, 9.898, 12.51], [1.742, 6.793, 5.702], [4.756, 8.777, 10.612], [8.683, 5.002, 7.08], [8.987, 0.488, 11.344], [9.085, 4.686, 11.891], [3.857, 9.495, 13.28], [5.403, 3.307, 6.675], [3.148, 7.397, 7.879], [1.824, 9.548, 8.203], [3.17, 6.574, 6.474], [3.683, 3.306, 8.653], [4.172, 9.455, 9.27], [2.592, 1.563, 15.468], [4.479, 2.716, 13.625], [9.729, 5.96, 11.15], [3.16, 3.616, 10.182], [5.166, 7.336, 10.114], [0.199, 6.823, 6.224], [8.494, 9.266, 6.796], [4.538, 7.1, 5.746], [6.724, 8.22, 5.225], [3.804, 2.471, 11.138], [2.332, 4.749, 12.969], [7.877, 6.436, 6.859], [0.592, 8.653, 8.79], [1.587, 3.674, 10.634], [10.077, 9.801, 9.274], [9.046, 0.423, 9.742], [0.078, 7.34, 11.477], [6.594, 9.03, 12.779], [7.638, 0.006, 9.034], [6.553, 5.822, 12.686], [5.431, 9.509, 13.822], [3.407, 5.007, 6.726], [8.854, 4.558, 8.654], [0.992, 7.219, 12.75], [5.357, 8.448, 6.163], [8.001, 5.161, 13.032], [4.016, 9.436, 6.505], [1.802, 2.281, 12.894], [8.147, 7.855, 6.014], [7.968, 3.675, 6.395], [6.979, 1.038, 6.687], [7.304, 10.127, 7.508], [3.403, 2.021, 12.648], [5.126, 5.76, 10.093], [6.745, 3.466, 14.68], [4.506, 4.257, 7.642], [0.11, 7.644, 7.626], [5.345, 5.358, 8.555], [6.054, 9.495, 11.299], [3.329, 9.028, 7.954], [9.567, 7.525, 5.246], [6.842, 2.643, 7.023], [8.309, 3.63, 10.941], [10.479, 10.33, 13.494], [3.764, 8.536, 11.932], [5.189, 3.885, 14.469], [3.73, 5.102, 10.541], [3.15, 8.837, 14.529], [6.252, 5.336, 11.172], [1.337, 3.744, 12.284], [9.45, 8.481, 11.734], [3.513, 0.44, 12.752], [10.361, 3.623, 24.773], [3.18, 9.294, 19.098], [8.878, 8.3, 19.586], [10.359, 10.314, 23.248], [5.109, 9.195, 22.96], [3.628, 7.794, 20.515], [5.213, 6.565, 20.581], [5.109, 6.473, 22.761], [5.11, 3.944, 22.951], [6.857, 3.624, 24.771], [8.209, 0.398, 18.937], [8.609, 9.199, 22.955], [5.086, 1.203, 20.593], [6.859, 5.062, 23.241], [10.362, 6.43, 24.713], [10.357, 1.18, 24.725], [1.244, 3.137, 20.039], [1.608, 9.194, 22.956], [8.564, 5.708, 18.747], [3.381, 5.301, 21.16], [1.608, 7.721, 24.345], [5.157, 10.086, 19.286], [3.185, 3.897, 19.525], [8.61, 3.949, 22.959], [1.73, 0.352, 19.007], [7.22, 9.123, 17.236], [6.64, 5.022, 17.064], [7.454, 6.86, 17.143], [5.117, 1.223, 22.764], [8.609, 6.476, 22.758], [3.356, 8.87, 24.775], [6.894, 0.015, 21.146], [1.336, 8.299, 19.476], [7.694, 2.61, 17.421], [4.409, 6.061, 17.014], [1.609, 2.475, 24.35], [6.968, 9.161, 19.493], [5.108, 7.723, 24.348], [10.294, 0.42, 20.966], [8.68, 5.954, 15.805], [10.361, 5.06, 23.242], [3.36, 6.427, 24.717], [1.614, 6.471, 22.759], [10.357, 8.871, 24.772], [3.359, 10.308, 23.247], [7.893, 0.708, 16.824], [6.858, 6.43, 24.716], [6.86, 8.872, 24.774], [8.61, 1.228, 22.764], [1.707, 1.357, 20.709], [1.611, 3.942, 22.955], [6.292, 7.232, 18.846], [3.36, 3.621, 24.772], [3.36, 5.06, 23.242], [8.608, 7.726, 24.343], [5.111, 2.476, 24.346], [3.362, 1.179, 24.716], [8.418, 1.519, 20.674], [1.605, 1.221, 22.767], [2.569, 3.128, 17.719], [2.926, 6.136, 15.828], [6.859, 10.314, 23.249], [8.452, 6.617, 20.6], [4.493, 3.979, 15.913], [1.902, 5.506, 19.02], [8.61, 2.476, 24.35], [5.805, 0.844, 16.268], [6.778, 7.868, 21.11], [6.864, 1.181, 24.724], [3.51, 2.475, 20.917], [6.622, 2.482, 20.682], [1.808, 6.696, 20.586], [9.874, 0.005, 16.79], [5.776, 7.148, 15.992], [7.902, 9.749, 13.329], [5.3, 5.314, 13.632], [3.505, 10.433, 17.305], [10.105, 3.842, 16.661], [10.461, 4.416, 18.825], [3.862, 7.905, 17.749], [0.415, 1.028, 15.133], [8.978, 3.151, 19.803], [3.304, 10.463, 21.085], [6.878, 5.266, 21.016], [4.739, 5.169, 18.982], [3.922, 1.916, 16.849], [6.882, 3.958, 19.032], [4.853, 2.399, 18.715], [6.647, 7.416, 12.825], [4.995, 9.209, 16.223], [10.316, 9.798, 18.85], [10.365, 5.815, 20.929], [2.72, 6.649, 13.801], [8.828, 1.867, 15.265], [8.394, 3.908, 15.774]]}, "structure_after_r2SCAN": {"cell_angstrom": [10.5, 10.5, 30.0], "elements": "O O O O O O Si Si O Si Si O Si Si O O O Si O O O O O Si O Si O O O O O O Si O O Si Si Si O Si O O O O Si O O O Si O O Si Si Si O Si O O O Si O Si O O O Si O O O Si O O O Hf O Hf O O Hf O O O O O Hf Hf O O O O O O Hf O Hf O O O O Hf O O O O O O Hf Hf Hf Hf O O Hf O O O Hf Hf O O O Hf O O O Hf Hf Hf O Hf O O O Hf Hf O O Hf O O O O O Hf O O O O O O Eu O Eu O O O O U Eu O O Eu Eu O Eu O U", "tags": "01001011010111000000111110000110010111011001010100001110001000111111111121122112221212221211211211112221111212112222212221212222212112111211211111111111111111111111111", "positions_angstrom": [[6.141, 8.973, 7.52], [10.222, 3.82, 12.65], [9.391, 1.949, 9.28], [10.166, 5.298, 6.474], [0.882, 7.732, 10.097], [6.963, 2.756, 8.633], [8.361, 3.205, 9.386], [9.304, 9.873, 12.515], [1.742, 6.793, 5.702], [4.751, 8.763, 10.606], [8.683, 5.002, 7.08], [8.961, 0.468, 11.352], [9.05, 4.661, 11.895], [3.837, 9.462, 13.271], [5.403, 3.307, 6.675], [3.148, 7.397, 7.879], [1.824, 9.548, 8.203], [3.17, 6.574, 6.474], [3.683, 3.306, 8.653], [4.172, 9.455, 9.27], [2.668, 1.416, 15.478], [4.394, 2.659, 13.662], [9.691, 5.937, 11.158], [3.139, 3.604, 10.174], [5.153, 7.32, 10.108], [0.199, 6.823, 6.224], [8.494, 9.266, 6.796], [4.538, 7.1, 5.746], [6.724, 8.22, 5.225], [3.795, 2.476, 11.144], [2.301, 4.627, 12.963], [7.877, 6.436, 6.859], [0.592, 8.653, 8.79], [1.556, 3.622, 10.607], [10.077, 9.801, 9.274], [9.044, 0.42, 9.748], [0.06, 7.31, 11.461], [6.577, 8.978, 12.765], [7.638, 0.006, 9.034], [6.508, 5.763, 12.687], [5.413, 9.451, 13.808], [3.407, 5.007, 6.726], [8.854, 4.558, 8.654], [0.977, 7.157, 12.731], [5.357, 8.448, 6.163], [7.964, 5.121, 13.043], [4.016, 9.436, 6.505], [1.751, 2.184, 12.854], [8.147, 7.855, 6.014], [7.968, 3.675, 6.395], [6.979, 1.038, 6.687], [7.304, 10.127, 7.508], [3.368, 1.976, 12.631], [5.098, 5.748, 10.091], [6.687, 3.36, 14.621], [4.506, 4.257, 7.642], [0.11, 7.644, 7.626], [5.345, 5.358, 8.555], [6.057, 9.467, 11.29], [3.329, 9.028, 7.954], [9.567, 7.525, 5.246], [6.842, 2.643, 7.023], [8.269, 3.622, 10.934], [10.451, 10.321, 13.504], [3.757, 8.499, 11.923], [5.15, 3.82, 14.472], [3.688, 5.104, 10.527], [3.138, 8.816, 14.533], [6.205, 5.287, 11.172], [1.291, 3.655, 12.252], [9.452, 8.466, 11.725], [3.526, 0.397, 12.697], [10.376, 3.446, 24.779], [3.196, 9.13, 19.162], [8.876, 8.092, 19.605], [10.374, 10.136, 23.254], [5.125, 9.018, 22.966], [3.647, 7.595, 20.529], [5.229, 6.381, 20.599], [5.124, 6.296, 22.767], [5.125, 3.766, 22.957], [6.873, 3.447, 24.776], [8.189, 0.198, 18.937], [8.624, 9.022, 22.961], [5.115, 1.0, 20.626], [6.875, 4.885, 23.247], [10.377, 6.252, 24.719], [10.372, 1.003, 24.731], [1.301, 2.95, 20.044], [1.624, 9.016, 22.962], [8.571, 5.517, 18.763], [3.4, 5.101, 21.169], [1.624, 7.544, 24.351], [5.181, 9.887, 19.318], [3.224, 3.699, 19.574], [8.626, 3.771, 22.965], [1.76, 0.164, 19.051], [7.273, 8.906, 17.218], [6.785, 4.757, 16.996], [7.456, 6.668, 17.159], [5.132, 1.045, 22.77], [8.625, 6.299, 22.764], [3.372, 8.692, 24.781], [6.922, -0.195, 21.16], [1.377, 8.09, 19.49], [7.771, 2.424, 17.425], [4.271, 5.934, 17.066], [1.625, 2.297, 24.356], [6.982, 8.959, 19.506], [5.124, 7.546, 24.354], [10.313, 0.242, 20.974], [8.756, 5.778, 15.872], [10.377, 4.883, 23.248], [3.375, 6.25, 24.723], [1.629, 6.294, 22.765], [10.373, 8.694, 24.778], [3.375, 10.131, 23.253], [7.903, 0.538, 16.812], [6.874, 6.253, 24.722], [6.875, 8.695, 24.78], [8.626, 1.051, 22.77], [1.725, 1.175, 20.735], [1.627, 3.764, 22.961], [6.303, 7.024, 18.845], [3.376, 3.444, 24.778], [3.376, 4.882, 23.248], [8.624, 7.549, 24.349], [5.126, 2.299, 24.352], [3.377, 1.002, 24.722], [8.443, 1.298, 20.689], [1.621, 1.044, 22.773], [2.602, 2.976, 17.726], [2.845, 6.066, 15.842], [6.875, 10.137, 23.255], [8.478, 6.418, 20.618], [4.491, 3.927, 15.939], [1.966, 5.325, 19.016], [8.625, 2.298, 24.356], [5.826, 0.702, 16.283], [6.78, 7.672, 21.1], [6.879, 1.004, 24.73], [3.535, 2.265, 20.937], [6.651, 2.255, 20.727], [1.828, 6.496, 20.592], [9.869, -0.043, 16.764], [5.73, 6.896, 16.067], [7.894, 9.663, 13.336], [5.247, 5.25, 13.626], [3.545, 10.365, 17.382], [10.172, 3.482, 16.491], [10.513, 4.176, 18.703], [3.824, 7.776, 17.786], [0.395, 1.113, 15.139], [9.031, 2.917, 19.82], [3.321, 10.274, 21.106], [6.893, 5.09, 21.044], [4.746, 4.992, 18.977], [3.986, 1.798, 16.855], [6.898, 3.756, 19.072], [4.856, 2.233, 18.754], [6.588, 7.36, 12.817], [4.975, 9.047, 16.214], [10.328, 9.597, 18.806], [10.393, 5.648, 20.931], [2.746, 6.567, 13.762], [8.653, 1.711, 15.191], [8.34, 3.744, 15.77]]}, "run_times": ["melt and quench of 2 cells with the learned potential PET-MAD, 64 runs (167 atoms): 3,577 to 6,317 s each on 4 vCPUs (AMD EPYC, Intel Xeon).", "r²SCAN relaxation in VASP, 128 runs (167 atoms): 1,064 to 16,756 s each on 16 vCPUs (AMD EPYC, Intel Xeon).", "HSE06 single point in VASP, 4 runs (167 atoms): 1,799 to 2,546 s each on 16 vCPUs (AMD EPYC)."]}